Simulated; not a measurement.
{"formula": "C6H8FNO2", "space_group": "P2_12_12_1", "property": "Bader charges", "method": {"name": "r²SCAN+rVV10, with Bader's analysis of the density", "program": "our DFT code", "known_error": "In our tests on over 100 crystals, our DFT code's and VASP's mean charges of an element differed by 0.01 e in the median, and by about 0.3 e at most, in perchlorates, where our DFT code's match a calculation with all the electrons."}, "notes": ["Sites are numbered by element in the order of the structure's list, and are given only where an element's atoms differ by 0.05 e or more.", "A Bader charge is not an oxidation state: in a salt it's usually smaller, and in an alloy it also counts how the atoms share the space.", "Our own script averages the atoms' charges, and gives any maximum of the density on a bond between two like atoms of a non-metal or metalloid to those atoms.", "The remaining notes are on the crystal's structure and ground state.", "In a crystal of molecules, the gap in r²SCAN+rVV10 was typically 35 to 45% narrower than by G₀W₀ in our tests."], "structure": {"cell": {"a": 6.756, "b": 9.043, "c": 9.182}, "sites": [["C", "4a", 0.0227, 0.1329, 0.235], ["C", "4a", 0.0731, 0.3945, 0.6754], ["C", "4a", 0.0856, 0.4089, 0.8362], ["C", "4a", 0.1132, 0.7533, 0.2043], ["C", "4a", 0.2307, 0.3052, 0.5999], ["C", "4a", 0.2449, 0.6742, 0.4102], ["H", "4a", 0.029, 0.0352, 0.3043], ["H", "4a", 0.0495, 0.9194, 0.6006], ["H", "4a", 0.0258, 0.6058, 0.7375], ["H", "4a", 0.0703, 0.895, 0.8779], ["H", "4a", 0.0326, 0.8443, 0.1541], ["H", "4a", 0.1716, 0.176, 0.2174], ["H", "4a", 0.2033, 0.6349, 0.0089], ["H", "4a", 0.2206, 0.3, 0.0232], ["O", "4a", 0.0628, 0.5975, 0.4043], ["O", "4a", 0.2096, 0.8083, 0.3331], ["N", "4a", 0.1409, 0.5331, 0.7413], ["F", "4a", 0.1374, 0.179, 0.5392]], "relaxed_in": "r²SCAN+rVV10", "starting_structure": "a measured one from the Crystallography Open Database"}, "values": {"mean_charges_e": {"C": 0.48, "H": 0.12, "O": -1.09, "N": -1.0, "F": -0.68}, "charges_of_unlike_sites_e": {"C1": 0.46, "C2": 0.25, "C3": 0.21, "C4": 0.47, "C5": 0.5, "C6": 1.01, "H1": 0.07, "H2": 0.08, "H3": 0.41, "H4": 0.09, "H5": 0.1, "H6": 0.03, "H7": 0.09, "H8": 0.08}, "mean_basin_volumes_Å3": {"C": 6.9, "H": 5.4, "O": 13.6, "N": 14.2, "F": 13.8}}, "ground_state": {"method": "r²SCAN+rVV10", "program": "our DFT code", "energy_above_hull_meV_per_atom": 364, "magnetic_order": "none"}, "notes_on_the_results": {"notes": ["The remaining notes are on the crystal's structure and ground state.", "Its volume ends 6% smaller than in the measured structure from which it began. The calculation leaves out thermal and zero-point expansion.", "Another structure of this formula, a measured one (COD 4025406) in space group P2_12_12_1 too but with its atoms arranged differently, lies 6 meV per atom below the crystal."]}, "run_times": {"this_property": ["Our DFT code, r²SCAN+rVV10 single point with Bader charges (72 atoms, 72 k-points): 72 s on 16 vCPUs (Intel Xeon)."]}}